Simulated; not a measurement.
{"formula": "MgCrP2O7", "space_group": "P2_1/c", "property": "orbital make-up of the electronic states", "method": {"name": "r²SCAN+U (U = 1 eV on Cr), with Löwdin's projections of the states", "program": "our DFT code", "known_error": "In our tests on eleven compounds of Cr to Ni, VASP's U, which acts on other orbitals than our DFT code's, gave the d states 1 to 9 points more of the valence edge, in one made the lowest empty state another band's, and moved the d states' centre up by up to 0.4 eV and the anion's p down by up to 0.6 in the five where those were compared, while another choice of orbitals often changes a share by 10 to 60% of itself."}, "notes": ["Our DFT code projects the states on free atoms' orbitals, made orthogonal by Löwdin's method, and our own script averages over energy, so counts and shares are approximate.", "A shell's centre is the mean energy of the middle 80% of its filled states, over all its element's atoms, and its marks are the means around their 10% and 90% points. Its count includes its share of the bonds, so a formally empty shell has one too.", "What a shell has below the lowest energy that is counted, as in the 2s bands of N, O and F, is left out, so its count can be short.", "Energies are from the valence-band top, and states are counted down to −12 eV. A shell may have gaps between its marks, so its centre is a mean and needn't be a level. Weight in a distant band can pull a mark far out, and the centre too.", "The U lowers the filled states of the shell that it acts on and raises the empty ones, so these figures depend on its size.", "The shares of the highest filled and the lowest empty state are means over any states that are degenerate with them. Those within 0.3 eV can differ, since a flatter band nearby can outweigh that state.", "The rest of the states lies in shells that aren't named, such as most elements' outer s, or in no orbital, as between the atoms. Most metals' empty p shells aren't projected on, so their neighbours' counts and shares take in part of that weight.", "The remaining notes are on the crystal's structure and ground state.", "In our tests on oxides, the gap in r²SCAN with a U missed measured ones by 0.5 eV on average, and was about as often too wide as too narrow.", "r²SCAN+U can choose the wrong magnetic order, or give one to a crystal that really has none."], "caution": "The crystal's structure or ground state is in some doubt; see the notes after the results.", "structure": {"cell": {"a": 7.008, "b": 8.312, "c": 9.265, "beta": 109.88}, "sites": [["Mg", "4e", 0.1875, 0.0676, 0.3143], ["Cr", "4e", 0.2595, 0.0623, 0.8886], ["P", "4e", 0.0403, 0.7273, 0.9722], ["P", "4e", 0.4302, 0.7428, 0.2492], ["O", "4e", -0.0025, 0.5878, 0.8621], ["O", "4e", 0.0445, 0.6116, 0.3919], ["O", "4e", 0.1105, 0.2413, 0.4409], ["O", "4e", 0.2576, 0.6881, 0.0917], ["O", "4e", 0.3727, 0.5978, 0.7965], ["O", "4e", 0.3787, 0.2487, 0.2961], ["O", "4e", 0.4476, 0.6096, 0.3654]], "relaxed_in": "r²SCAN+U (U = 1 eV on Cr)", "starting_structure": "a calculated one from the Materials Project"}, "values": {"filled_shells": {"Cr 3d": {"electrons_per_atom": 4.4, "centre_eV": -1.59, "lower_mark_eV": -5.9, "upper_mark_eV": -0.1}, "P 3p": {"electrons_per_atom": 1.0, "centre_eV": -7.72, "lower_mark_eV": -9.4, "upper_mark_eV": -4.9}, "O 2p": {"electrons_per_atom": 5.0, "centre_eV": -5.55, "lower_mark_eV": -8.7, "upper_mark_eV": -3.3}}, "shares_within_0.3_eV_of_the_valence_band_top_percent": {"Cr 3d": 80, "O 2p": 12, "P 3p": 1, "the rest": 7}, "shares_within_0.3_eV_of_the_conduction_band_bottom_percent": {"Cr 3d": 76, "O 2p": 12, "P 3p": 2, "the rest": 10}, "shares_of_the_highest_filled_state_percent": {"Cr 3d": 78, "O 2p": 14, "P 3p": 1, "the rest": 7}, "shares_of_the_lowest_empty_state_percent": {"Cr 3d": 78, "O 2p": 10, "P 3p": 2, "the rest": 11}}, "ground_state": {"method": "r²SCAN+U", "program": "our DFT code", "energy_above_hull_meV_per_atom": 39, "magnetic_order": "antiferromagnetic"}, "notes_on_the_results": {"notes": ["The remaining notes are on the crystal's structure and ground state.", "Another structure of this formula, one from the Materials Project in space group P-1, lies 28 meV per atom below the crystal.", "The electrons with a U may settle in several states, and this is the lowest that a search found in this cell."]}, "run_times": {"this_property": ["Our DFT code, r²SCAN+U single point with density of states (44 atoms, 36 k-points, 441-point k-mesh for the density of states, spin-polarised): 22 min on 16 vCPUs (Intel Xeon)."]}}